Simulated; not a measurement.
{"formula": "La2YPt2AgIn3", "space_group": "Amm2", "property": "orbital make-up of the electronic states", "method": {"name": "r²SCAN, with Löwdin's projections of the states", "program": "our DFT code", "known_error": "In our tests on 61 crystals, our DFT code and VASP agreed within 0.05 eV on a centre and 1 point on a share nine times in ten, but another choice of orbitals often changes a share by 10 to 60% of itself, and typically moves a centre by 0.1 eV, or by 0.3 for an early metal's d and 0.7 for a metal's p."}, "notes": ["Our DFT code projects the states on free atoms' orbitals, made orthogonal by Löwdin's method, and our own script averages over energy, so counts and shares are approximate.", "A shell's centre is the mean energy of the middle 80% of its filled states, over all its element's atoms, and its marks are the means around their 10% and 90% points. Its count includes its share of the bonds, so a formally empty shell has one too.", "Energies are from the Fermi level, and states are counted down to −12 eV, or −17 for La 5d, Y 4d, In 5s and In 5p. A shell may have gaps between its marks, so its centre is a mean and needn't be a level. Weight in a distant band can pull a mark far out, and the centre too.", "Densities of states are of both spins, and are converged to about 5%, except beside narrow peaks and in dips. Those at the Fermi level are averaged over about 0.1 eV, so beside a steep edge they take in its tail.", "The rest of the states lies in shells that aren't named, such as most elements' outer s, or in no orbital, as between the atoms. Most metals' empty p shells aren't projected on, so their neighbours' counts and shares take in part of that weight.", "The d shells of La and Y are wide enough to take in part of the neighbours' states, so their weight in the filled states and at the Fermi level can be too high.", "The f shell of La is empty in the free atom, so its count is mixed in from other states, and its weight in the filled states and at the Fermi level depends much on the projection.", "These states are calculated without spin–orbit coupling, which would split In 5p and Pt 5d."], "values": {"filled_shells": {"La 5d": {"electrons_per_atom": 2.2, "centre_eV": -2.45, "lower_mark_eV": -5.6, "upper_mark_eV": -0.3}, "La 4f": {"electrons_per_atom": 0.2, "centre_eV": -1.83, "lower_mark_eV": -4.0, "upper_mark_eV": -0.2}, "Y 4d": {"electrons_per_atom": 1.9, "centre_eV": -2.41, "lower_mark_eV": -5.5, "upper_mark_eV": -0.3}, "Pt 5d": {"electrons_per_atom": 9.0, "centre_eV": -3.25, "lower_mark_eV": -4.0, "upper_mark_eV": -2.3}, "Ag 4d": {"electrons_per_atom": 9.7, "centre_eV": -5.49, "lower_mark_eV": -6.3, "upper_mark_eV": -4.7}, "In 5s": {"electrons_per_atom": 1.2, "centre_eV": -5.65, "lower_mark_eV": -7.6, "upper_mark_eV": -1.9}, "In 5p": {"electrons_per_atom": 2.2, "centre_eV": -2.34, "lower_mark_eV": -5.7, "upper_mark_eV": -0.3}}, "states_at_the_fermi_level_per_eV_per_atom": 0.47, "mean_states_per_eV_per_atom_in_ranges_from_the_fermi_level": {"−1.5 to 0 eV": 0.55, "−0.3 to 0 eV": 0.68, "0 to 0.3 eV": 0.41, "0 to 1.5 eV": 0.5}, "shares_at_the_fermi_level_percent": {"In 5p": 36, "La 5d": 28, "Y 4d": 13, "Pt 5d": 7, "La 4f": 4, "In 5s": 2, "Ag 4d": 1, "the rest": 10}, "states_at_the_fermi_level_per_eV_per_atom_of_its_element": {"La 5d": 0.6, "La 4f": 0.075, "Y 4d": 0.53, "Pt 5d": 0.15, "Ag 4d": 0.045, "In 5s": 0.03, "In 5p": 0.51}}, "structure": {"cell": {"a": 4.035, "b": 13.571, "c": 7.807}, "sites": [["La", "4d", 0, 0.209, 0], ["Y", "2a", 0, 0, 0.3734], ["Pt", "4e", 0.5, 0.163, 0.2911], ["Ag", "2a", 0, 0, 0.7869], ["In", "2b", 0.5, 0, 0.0515], ["In", "4e", 0.5, 0.1253, 0.6578]], "relaxed_in": "r²SCAN", "starting_structure": "a calculated one from the Open Quantum Materials Database"}, "ground_state": {"method": "r²SCAN", "program": "our DFT code", "energy_above_hull_meV_per_atom": 16, "magnetic_order": "none"}, "notes_on_the_results": {"notes": ["Within 1.5 eV of the Fermi level the density of states, per eV and atom and averaged over about 0.1 eV, is highest (0.76) at +1.25 eV. Within 1.5 eV of the Fermi level it is lowest (0.34) at the lower end of that range."]}, "run_times": {"this_property": ["Our DFT code, r²SCAN single point with density of states (9 atoms, 324 k-points, 1,600-point k-mesh for the density of states): 56 s on 16 vCPUs (AMD EPYC)."]}}